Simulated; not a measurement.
{"formula": "SrSm2Al2O7", "space_group": "I4/mmm", "property": "dielectric response", "method": {"name": "r²SCAN perturbation theory, at 0 K", "program": "our DFT code", "known_error": "In our tests against measurements, in r²SCAN, electronic permittivities of main-group and closed-shell compounds were typically 4% too high (65 crystals), and static ones under 20 were 4% off (85, mostly measured at room temperature); in oxides with 4f in the core, three electronic ones were within 7% and four static ones under 30 were 1 to 22% off."}, "notes": ["The indices and the reflectance, at normal incidence, hold well below the gap and above the vibrations, and the polarisability is by Clausius and Mossotti's relation. A single permittivity is a mean over directions, and the single index and the reflectance follow from the mean electronic permittivity. The principal indices are listed lowest first, and the birefringence is their spread.", "Tensors have x along a and y in the plane of a and b, and a Born tensor is that of the atom at its site's listed position, with a row for each direction of the field. An element's sites are numbered in the structure's order.", "The listed frequencies are harmonic, at Γ and transverse, with each degenerate set given once. Stability away from Γ wasn't calculated.", "The remaining notes are on the crystal's structure and ground state.", "Sm is calculated as trivalent, with its 4f electrons held in the core, so their moment and levels are left out. Its PAW file is pslibrary's, regenerated with an added f projector that was set by agreement with VASP.", "Sm's empty 4f level may really lie below the conduction band, and narrow the gap.", "The gap in r²SCAN is usually too narrow, unless a real 4f level lies inside it."], "structure": {"cell": {"a": 3.71, "c": 19.926}, "sites": [["Sr", "2a", 0, 0, 0], ["Sm", "4e", 0, 0, 0.1811], ["Al", "4e", 0, 0, 0.4065], ["O", "2b", 0, 0, 0.5], ["O", "4e", 0, 0, 0.2973], ["O", "8g", 0, 0.5, 0.103]], "relaxed_in": "r²SCAN", "starting_structure": "a calculated one from the Open Quantum Materials Database"}, "values": {"static_permittivity": 19.1, "electronic_permittivity": 3.93, "ionic_permittivity": 15.2, "refractive_index": 1.98, "principal_refractive_indices": [1.981, 1.981, 1.987], "birefringence": 0.007, "reflectance_below_the_gap": 0.109, "electronic_polarisability_Å3_per_formula_unit": 16.2, "static_permittivity_tensor": [[19.0, 0, 0], [0, 19.0, 0], [0, 0, 19.5]], "electronic_permittivity_tensor": [[3.92, 0, 0], [0, 3.92, 0], [0, 0, 3.95]], "born_charges_e": [{"site": "Sr", "mean": 2.77, "tensor": [[2.62, 0, 0], [0, 2.62, 0], [0, 0, 3.09]]}, {"site": "Sm", "mean": 3.66, "tensor": [[3.71, 0, 0], [0, 3.71, 0], [0, 0, 3.57]]}, {"site": "Al", "mean": 3.02, "tensor": [[2.92, 0, 0], [0, 2.92, 0], [0, 0, 3.22]]}, {"site": "O1", "mean": -2.33, "tensor": [[-1.99, 0, 0], [0, -1.99, 0], [0, 0, -3.02]]}, {"site": "O2", "mean": -2.36, "tensor": [[-2.28, 0, 0], [0, -2.28, 0], [0, 0, -2.53]]}, {"site": "O3", "mean": -2.27, "tensor": [[-2.39, 0, 0], [0, -2.27, 0], [0, 0, -2.15]]}], "infrared_active_frequencies_cm-1": [116, 155, 184, 231, 279, 349, 360, 460, 596, 709, 721], "permittivity_that_each_adds": [0.27, 2.16, 7.75, 0.29, 0.04, 2.66, 0.0, 1.72, 0.0, 0.24, 0.07], "other_optical_frequencies_cm-1": [89, 194, 223, 327, 327, 349, 360, 455, 466, 638, 708], "highest_polar_longitudinal_frequency_cm-1": 776}, "measured": ["Measured on SrSm2Al2O7 (alloy, I4/mmm): static permittivity 21.3 (microwave dielectric measurement)."], "ground_state": {"method": "r²SCAN", "program": "our DFT code", "energy_above_hull_meV_per_atom": 0, "magnetic_order_without_4f_moments": "none"}, "notes_on_the_results": {"notes": ["Of the 15.2 that the ions add to the mean permittivity, 7.75 comes from the vibration at 184 cm⁻¹ (kinetic energy 69% O and 16% Sr), 2.66 from that at 349 cm⁻¹ (58% O, 25% Al and 13% Sm) and 2.16 from that at 155 cm⁻¹ (70% Sr, 15% Sm and 12% O). The lowest vibration that adds 0.1 or more is at 116 cm⁻¹ (65% Sr and 31% Sm), and adds 0.27. The polar vibrations' mean frequency, weighted by what each adds and taken over inverse squares, is 201 cm⁻¹.", "The lowest optical vibration's kinetic energy is 91% Sm, and the highest one's 89% O.", "The structure's symmetry forbids piezoelectricity."]}, "run_times": {"this_property": ["Our DFT code, r²SCAN DFPT Γ-point phonons, permittivity and Born charges with their ground state (12 atoms, 72 k-points, 72-point k-mesh for the field's response in a reduced basis, 400-point k-mesh for the sum of the electric susceptibility): 10 min on 4 vCPUs (Intel Xeon 6975P-C)."]}}